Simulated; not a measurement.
{"formula": "Ag2PSe3", "space_group": "P2_12_12_1", "property": "point defect", "of": {"defect": "F on Se's site", "site": ["Se", "4a", 0.2364, 0.1962, 0.7867]}, "method": {"name": "HSE06 supercell at one k-point, with the atoms held where r²SCAN left them after a search in PBEsol, and corrected for its size", "program": "VASP 6.6.1, with our DFT code for the band gap and the permittivities, and pydefect 0.10.1 for the correction", "known_error": "Twenty donors' levels were 0.13 eV from measured ones on average, but the eight deeper than 0.1 eV were 0.3 off and the worst 1.2."}, "notes": ["Charges from +1 to −1 were calculated, in a supercell of 96 atoms whose images lie 13.2 Å apart. There, at one mean-value k-point, away from Γ, VASP relaxed 13 defect structures with PBEsol, and then, with r²SCAN, the best at each charge that the defect held. A relaxation stops, often at its first step in the second functional, once it is predicted to gain under 4 meV more in the first or 8 meV in the second, and that gain is counted. One that runs out of steps may have up to 50 meV left. The size correction (after Kumagai and Oba) uses a static permittivity taken as 11.4 to 14.2 by axis. In our DFT code's perturbation theory with r²SCAN a polar vibration is too near zero in frequency to fix the permittivity, and that vibration is taken as real and very soft. Of three sites it is on the one that is lowest at a charge of +1, by 0.00 and 0.14 eV in PBEsol. Its other charges were started only there, and on another site its levels may differ. Of the six sites that Se has, only three were calculated.", "Only the nearest neighbours are listed, so longer bonds may be left out.", "The remaining notes are on the crystal's structure and ground state.", "r²SCAN puts Cu's and Ag's filled d levels too high, so such a compound's gap is typically 0.6 to 1.1 eV too narrow, and can close."], "caution": "Some of these results are doubtful; see the notes after them.", "values": {"host_band_gap_eV": 1.87, "stable_charges": null, "transition_levels": [{"charges": "+1/-1", "above_valence_band_eV": null, "below_conduction_band_eV": null}]}, "structure": {"cell": {"a": 6.583, "b": 11.653, "c": 14.475}, "sites": [["Ag", "4a", 0.0325, 0.1966, 0.1094], ["Ag", "4a", 0.081, 0.3834, 0.6256], ["Ag", "4a", 0.0884, 0.6391, 0.6122], ["Ag", "4a", 0.2279, 0.2883, 0.3715], ["P", "4a", 0.07, 0.0049, 0.4558], ["P", "4a", 0.1112, 0.9707, 0.2991], ["Se", "4a", 0.0831, 0.6753, 0.0367], ["Se", "4a", 0.1103, 0.363, 0.9859], ["Se", "4a", 0.1288, 0.9868, 0.0187], ["Se", "4a", 0.1937, 0.4725, 0.2616], ["Se", "4a", 0.2051, 0.8831, 0.745], ["Se", "4a", 0.2364, 0.1962, 0.7867]], "relaxed_in": "r²SCAN", "starting_structure": "a measured one from the Crystallography Open Database"}, "ground_state": {"method": "r²SCAN", "program": "our DFT code", "energy_above_hull_meV_per_atom": 0, "magnetic_order": "none"}, "notes_on_the_results": {"notes": ["VASP then ran HSE06 on two of the defect's structures and on the perfect cell, with the atoms held. Those are the states that were stable in r²SCAN or might become so, and the hybrid hasn't tested any other charge. The valence-band top is the perfect cell's highest level, moved by r²SCAN's step from its k-point to the true top, and the gap of 1.9 eV is HSE06's by our DFT code.", "As the Fermi level rises through the gap, the defect's charge seems to go from +1 to −1. (+1/−1) isn't settled: at a charge of 0, its electron might trap itself in so polar a crystal, and no distortion that would trap it was calculated. Whatever that state's energy, the charges +1 and −1 cross 1.02 eV above the valence-band top and 0.85 eV below the conduction-band bottom, so the donor level is at least that deep. The charge of −1 may not be stable at all, since the state at a charge of 0 may lie lower.", "Counting from the valence-band top, the study from r²SCAN's energies, in the same gap, has (+1/−1) at 0.87 eV.", "At a charge of +1, it has 1 P at 1.59 Å, where Se had 1 P at 2.20 Å and 1 Ag at 2.68 Å (of which 1 Ag is now 3.21 Å away), and lies 0.8 Å off the site. At a charge of −1, it has 3 Ag at 2.28 to 2.55 Å and 1 Se at 2.69 Å, where Se had 1 P at 2.20 Å and 1 Ag at 2.68 Å (of which 1 P is now 3.03 Å away), and lies 1.0 Å off the site, and one Ag atom has moved 1.3 Å towards the defect's site."]}, "run_times": {"this_property": ["Our DFT code, r²SCAN single point (48 atoms, 8 k-points): 75 s on 4 vCPUs (AMD EPYC).", "Our DFT code, HSE06 single point with band energies (48 atoms, 4 k-points, bands at 3 k-points): 8.9 min on 32 vCPUs (Intel Xeon).", "Our DFT code, r²SCAN single point with band energies (48 atoms, 30 k-points, bands at 4 k-points): 68 s on 16 vCPUs (AMD EPYC).", "Our DFT code, r²SCAN DFPT Γ-point phonons, permittivity and Born charges with their ground state (48 atoms, 24 k-points, further k-points of its own for the field's response): 25 min on 16 vCPUs (AMD EPYC).", "pydefect, finite-size charge corrections, 15 runs: 2 to 3 s each on 4 vCPUs, summing to 34 s.", "Its runs, timed or not, include those on the perfect crystal, and the semilocal search for the defect's structures."]}}